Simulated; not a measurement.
{"formula": "Y11Ni4Zn9", "space_group": "Cmmm", "property": "relaxed structure and formation energy", "method": {"name": "r²SCAN", "program": "dft", "known_error": "On alloys and other crystals with few anions or none in our tests, it missed measured formation enthalpies by 0.05 eV per atom and volumes by 1.5% on average. Its competing phases and elements may have used any of our builds. Put on one zero, their energies agreed within 0.13 meV per atom in nine of ten, but about one magnetic run in fifty ended in another state."}, "notes": ["A learned potential took the relaxation's first steps, and DFT finished it. No distortion of lower symmetry was looked for, except any that an order of spins or orbitals brings, so the crystal may be unstable against one.", "The hull is built from a list of measured and predicted phases of these elements, in the same method. Most of those were relaxed by a learned potential and then loosely by DFT, which in a few left the potential's cell as it was.", "In our tests the cohesive energies of 22 transition metals missed by 0.4 eV per atom on average, and a compound carries its elements' errors in proportion.", "The states at the Fermi level are averaged over about 0.1 eV.", "A label such as Y1 counts that element's sites, in the structure's order.", "The formation energy is relative to hcp Y (ferromagnetic in r²SCAN, unlike the real metal; the moments lower that metal by about 40 meV per Y atom), ferromagnetic fcc Ni and hcp Zn.", "Our list of phases has no other structure of this formula, so none was compared."], "structure": {"cell": {"a": 13.82, "b": 20.715, "c": 3.506}, "sites": [["Y", "2a", 0, 0, 0], ["Y", "4g", 0.3041, 0, 0], ["Y", "4i", 0, 0.1687, 0], ["Y", "4i", 0, 0.3727, 0], ["Y", "8p", 0.2432, 0.1699, 0], ["Ni", "8q", 0.1525, 0.3991, 0.5], ["Zn", "2c", 0.5, 0, 0.5], ["Zn", "8q", 0.1005, 0.2683, 0.5], ["Zn", "8q", 0.148, 0.0693, 0.5]], "relaxed_in": "r²SCAN", "before_relaxation": {"source": "a calculated one from the Alexandria database", "space_group": "Cmmm", "cell": {"a": 13.812, "b": 20.863, "c": 3.553}, "sites": [["Y", "2a", 0, 0, 0], ["Y", "4g", 0.3014, 0, 0], ["Y", "4i", 0, 0.1679, 0], ["Y", "4i", 0, 0.372, 0], ["Y", "8p", 0.2436, 0.1699, 0], ["Ni", "8q", 0.1515, 0.4001, 0.5], ["Zn", "2c", 0.5, 0, 0.5], ["Zn", "8q", 0.1019, 0.2664, 0.5], ["Zn", "8q", 0.1459, 0.071, 0.5]]}}, "values": {"formation_energy_eV_per_atom": -0.387, "energy_above_hull_meV_per_atom": 15, "cohesive_energy_eV_per_atom": 3.6, "band_gap_eV": 0.0, "states_at_fermi_level_per_eV_per_atom": 0.69, "unenhanced_sommerfeld_coefficient_mJ_per_K2_per_mol_of_atoms": 1.64, "density_g_per_cm3": 5.96, "volume_Å3_per_atom": 20.91, "magnetic_order": "none", "dimensions_of_bonding": 3, "is_polar": false, "nearest_neighbours_Å": {"Y–Ni": 2.68, "Zn–Zn": 2.78, "Ni–Zn": 2.8, "Y–Zn": 3.02}, "neighbours": {"Y1": "8 Zn at 3.05 Å and 4 Y (2 at 3.49 and 2 at 3.51 Å) [cuboctahedron]", "Y2 and Y4": "4 Ni at 2.79 to 2.80 Å, 6 Zn at 3.11 to 3.23 Å and 4 Y at 3.51 to 3.66 Å", "Y3": "8 Zn (4 at 3.04 and 4 at 3.39 Å) and 5 Y (2 at 3.36, 1 at 3.49 and 2 at 3.51 Å)", "Y5": "2 Ni at 2.68 Å (82° apart), 6 Zn (2 at 3.02, 2 at 3.06 and 2 at 3.34 Å) and 6 Y at 3.33 to 3.66 Å", "Ni": "6 Y (2 at 2.68, 2 at 2.79 and 2 at 2.80 Å) and 3 Zn (1 at 2.80, 1 at 2.83 and 1 at 2.97 Å)", "Zn1": "4 Ni at 2.97 Å and 8 Y (4 at 3.17 and 4 at 3.23 Å)", "Zn2 and Zn3": "1 Zn at 2.78 to 2.87 Å, 1 Ni at 2.80 to 2.83 Å and 8 Y at 3.02 to 3.39 Å"}, "shortest_distances_of_other_pairs_Å": {"Ni–Ni": 3.51}, "lowest_mixture_of_other_formulas": [{"formula": "YZn", "space_group": "Pm-3m", "share_of_atoms": 0.583, "formation_energy_eV_per_atom": -0.385, "structure_is_from": "the Materials Project"}, {"formula": "Y2Ni2Zn", "space_group": "Immm", "share_of_atoms": 0.417, "formation_energy_eV_per_atom": -0.426, "structure_is_by_analogy": true}], "energy_above_that_mixture_meV_per_atom": 15}, "notes_on_the_results": {"notes": ["The relaxed crystal is itself among the listed phases, one from Alexandria.", "No lower state came from starting with parallel spins."]}, "run_times": {"relaxation_and_ground_state": ["The learned potential PET-OMat, first guess at the structure, which DFT may not use (24 atoms): 7 s on 4 vCPUs (Intel Xeon).", "r²SCAN single point, 5 runs (24 atoms): from 29 s (64 k-points, light settings) to 1.8 min (64 k-points, spin-polarised, light settings) on 4 vCPUs, summing to 5.1 min.", "r²SCAN relaxation (24 atoms, 99 k-points, 5 steps): 20 s on 16 vCPUs (AMD EPYC).", "r²SCAN single point with band energies (24 atoms, 108 k-points, bands at 104 k-points): 3.3 min on 4 vCPUs (Intel Xeon Platinum 8259CL).", "Together these used 39 vCPU-minutes."]}}